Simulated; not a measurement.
{"material": "amorphous Al₇₅Ge₂₀Zr₅ oxide", "nominal_atomic_percent": {"Al": 28.57, "Ge": 7.62, "O": 61.9, "Zr": 1.9}, "how_its_cells_were_made": "The learned potential PET-MAD-S 1.6 cooled 6 melts of about 98 atoms (starting temperature 3100 to 3600 K) at 68 to 80 K/ps, with its pressure corrected to DFT's, to 45% of their starting temperature, and then to 300 K in a few ps. VASP, in r²SCAN+rVV10 without spin, then relaxed each glass's atoms and volume at 0 K. Springs kept the hot anions from pairing. So fast a quench leaves more disorder than a real glass has, and the composition may really crystallise or unmix.", "cell": "Number 4 of 6. One cell's values scatter about the glass's.", "atoms_in_the_cell": {"Al": 28, "Ge": 8, "O": 62, "Zr": 2}, "structure": {"method": "A learned potential's quench, last relaxed in r²SCAN+rVV10 by our DFT code.", "cubic_cell_side_angstrom": 10.489, "positions_angstrom": {"Al": [[5.32, 1.37, 2.23], [3.48, 7.67, 2.51], [0.71, 6.8, 2.09], [5.53, 7.2, 0.39], [0.04, 9.4, 0.57], [9.04, 3.47, 5.24], [1.84, 7.3, 6.84], [8.18, 0.29, 1.84], [6.86, 3.03, 0.63], [0.1, 10.23, 6.43], [7.4, 0.93, 4.44], [8.56, 7.59, 1.46], [7.39, 8.7, 6.57], [7.46, 5.22, 3.16], [7.62, 6.56, 9.14], [4.68, 7.56, 8.09], [0.31, 5.28, 7.41], [2.66, 0.25, 1.69], [2.21, 9.41, 8.97], [6.49, 2.03, 8.14], [5.89, 3.26, 5.52], [0.2, 1.15, 3.65], [2.17, 3.48, 9.24], [0.07, 1.97, 0.75], [3.33, 4.59, 6.86], [9.71, 8.36, 8.11], [5.46, 4.55, 8.62], [0.01, 4.29, 3.25]], "Ge": [[9.17, 4.58, 0.5], [5.41, 6.35, 5.16], [4.87, 10.27, 9.77], [2.64, 9.6, 4.71], [3.94, 4.25, 1.32], [5.12, 10.35, 6.22], [2.08, 1.73, 6.39], [3.65, 2.86, 3.94]], "O": [[0.83, 9.45, 7.85], [0.87, 2.06, 9.65], [2.69, 9.32, 2.92], [0.8, 5.76, 3.45], [5.03, 8.21, 1.78], [8.92, 0.69, 3.48], [7.59, 2.51, 5.19], [4.53, 7.06, 3.84], [2.17, 2.29, 4.75], [4.51, 9.58, 4.73], [6.25, 0.56, 9.15], [10.34, 2.78, 4.24], [9.12, 9.35, 6.62], [7.72, 9.12, 1.88], [3.31, 4.28, 2.96], [8.64, 5.15, 9.34], [7.63, 4.4, 1.53], [9.68, 4.1, 6.73], [6.28, 4.93, 4.52], [7.3, 7.16, 0.24], [5.25, 3.07, 1.47], [0.85, 10.38, 4.78], [6.21, 3.25, 9.52], [8.91, 2.85, 10.36], [4.48, 6.28, 6.64], [4.39, 0.28, 0.91], [8.21, 1.83, 7.84], [0.7, 4.44, 8.87], [6.7, 7.58, 5.27], [6.18, 3.81, 7.18], [7.02, 1.48, 1.36], [1.08, 1.16, 2.1], [5.38, 1.52, 6.71], [0.37, 1.45, 6.84], [2.89, 7.86, 8.18], [2.73, 3.48, 0.38], [9.71, 6.13, 1.18], [10.39, 3.62, 1.59], [4.12, 3.85, 5.49], [3.57, 1.4, 2.79], [1.88, 5.52, 6.58], [2.55, 2.93, 7.5], [9.58, 0.42, 0.77], [8.01, 7.65, 7.88], [3.71, 4.61, 8.6], [3.49, 0.07, 8.76], [4.94, 8.44, 9.72], [1.76, 9.76, 0.23], [5.87, 6.27, 8.82], [5.55, 8.92, 7.23], [6.33, 0.17, 3.21], [4.81, 5.66, 0.79], [8.88, 4.69, 3.98], [10.25, 8.33, 1.97], [2.12, 8.11, 5.37], [0.15, 7.01, 7.42], [6.93, 10.18, 5.61], [2.32, 6.97, 1.51], [3.0, 0.2, 6.22], [5.4, 2.36, 4.02], [9.72, 8.47, 9.84], [7.5, 6.91, 2.83]], "Zr": [[6.28, 8.59, 3.33], [9.77, 2.73, 8.42]]}}, "density": {"method": "The volume that VASP's r²SCAN+rVV10 gave after the learned potential's quench.", "known_error": "It was 4% from the measured density (root mean square) in 45 oxide glasses and dense films.", "g_per_cm3": 3.61}, "thermal_conductivity": {"method": "Calculated by the harmonic theory of Allen and Feldman, in r²SCAN+rVV10 without spin, by our plane-wave PAW DFT code. That relaxed the cell's atoms again at its volume, to 0.003 eV/Å, and found its force constants by perturbation theory, at 500 eV and Γ. They were interpolated to 4×4×4 wavevectors, with the long-ranged forces of the Born charges. A mode's diffusivity sums its couplings to the others by the heat flux, and we gave that sum's delta function a Gaussian's standard deviation of 1.4 meV, which is four spacings of the lower half of the modes. The modes have Bose–Einstein statistics, and the structure is frozen at every temperature. Anharmonicity, the long free paths of sound waves, any electrons' heat and a film's interfaces are left out.", "known_error": "It usually reads low, and it failed its check on films. For about 55 bulk oxide glasses at room temperature, it gave a median 0.8 of the measured value, and 0.65 to 1.1 for eight in ten. About a quarter of those were measured as diffusivities, which we multiplied by our own heat capacities. For 19 oxide and nitride films the median was 0.8 too, but that range was 0.5 to 1.6, and it predicted the changes between one laboratory's films no better than assuming none. In–Zn and In–Ga–Zn oxides read 0.45 to 0.75, and no oxide of Hf or Zr could be checked. Other temperatures are nearly unchecked, and the cold values can be much lower still, as Si₃N₄'s was at 100 K.", "at_300_k_w_per_m_k": 1.16, "along_x_y_and_z_at_300_k_w_per_m_k": [1.21, 1.15, 1.13], "by_temperature_w_per_m_k": {"100 K": 0.492, "150 K": 0.74, "200 K": 0.927, "250 K": 1.06, "300 K": 1.16, "400 K": 1.3, "500 K": 1.37, "600 K": 1.42}}, "dielectric_response": {"method": "Perturbation theory in r²SCAN+rVV10 by our DFT code, on a shifted 2×2×2 mesh, with the ions' part from the harmonic modes at Γ. One soft mode can dominate that part in a cell.", "known_error": "These weren't themselves checked against measurements. In 356 oxide cells both constants were a median 2% above those of a method in VASP, whose static constant erred by about 25% against measured oxides. That one was 1.6 to 1.8 times too high for five of nine films with much La or Zr, and only 0.4 to 0.6 of the four highest measured constants, those of Nb₂O₅, SrTa₂O₆, LaLuO₃ and a bismuth borate.", "electronic_dielectric_constant": 2.97, "static_dielectric_constant": 9.6, "mean_born_charges_e": {"Al": 2.82, "Ge": 3.36, "O": -1.85, "Zr": 4.38}}, "run_times": ["r²SCAN+rVV10 relaxation, perturbation theory with a field and Allen–Feldman sums in our DFT code (100 atoms): 414 s on 16 vCPUs (AMD EPYC)."]}